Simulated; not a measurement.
{"formula": "Cd3PCl3", "space_group": "P-3m1", "property": "band gap", "method": {"name": "HSE06, without phonons or spin–orbit coupling, but for the values that name the coupling", "program": "dft", "known_error": "In our tests on 150 semiconductors to which it gave 1 to 4 eV, HSE06 missed the measured gap by 0.3 eV on average, and was up to about 1 eV too narrow in ionic ones."}, "values": {"band_gap_eV": 2.92, "gap_type": "indirect", "valence_top_at": "L", "conduction_bottom_at": "Γ", "least_direct_gap_eV": 3.07, "least_direct_gap_at": "Γ", "band_gap_with_spin_orbit_eV": 2.92}, "measured": ["Measured on Cd3PCl3 (phase not stated): optical gap 2.7 eV (UV-visible absorption)."], "structure": {"cell": {"a": 7.633, "c": 7.101}, "sites": [["Cd", "1a", 0, 0, 0], ["Cd", "2d", "1/3", "2/3", 0.0073], ["Cd", "3f", 0.5, 0, 0.5], ["P", "2d", "1/3", "2/3", 0.3519], ["Cl", "6i", 0.1695, 0.8305, 0.8026]], "relaxed_in": "r²SCAN+rVV10", "starting_structure": "a calculated one from the Materials Project"}, "ground_state": {"method": "r²SCAN+rVV10", "program": "dft", "energy_above_hull_meV_per_atom": 4, "band_gap_eV": 2.36, "magnetic_order": "none"}, "notes_on_the_results": {"notes": ["Spin–orbit coupling doesn't change the gap in r²SCAN on this structure, and so is taken not to change HSE06's."]}, "run_times": {"this_property": ["HSE06 single point with band energies (14 atoms, 36 k-points, bands at 3 k-points): 27 s on 16 vCPUs (AMD EPYC).", "r²SCAN single point, 2 runs (14 atoms): 8 s (36 k-points) and 25 s (150 k-points) on 4 vCPUs (AMD EPYC).", "r²SCAN single point with band energies, 2 runs (14 atoms, 36 k-points): 12 s (bands at 14 k-points) and 26 s (bands at 40 k-points) on 4 vCPUs (AMD EPYC).", "r²SCAN+SOC single point with band energies (14 atoms, 36 k-points, with a search for the band edges over many further k-points): 11 s on 16 vCPUs (AMD EPYC).", "Together these used 15 vCPU-minutes.", "Of these, the runs added for a study of the band edges with spin–orbit coupling (methods run: r²SCAN, r²SCAN+SOC) used 7.7 vCPU-minutes.", "A calculation may also rest on runs that weren't added for it."]}}